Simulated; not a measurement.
{"formula": "BaSn(AsO4)2", "space_group": "C2/m", "property": "infrared spectrum", "method": {"name": "r²SCAN, from the harmonic vibrations at Γ and the Born charges", "program": "dft", "known_error": "In our tests of r²SCAN on 200 measured infrared and Raman lines of 41 crystals, half of the frequencies were within 1.6% and nine in ten within 7%, soft ones worst, but no intensity was compared with a measurement."}, "notes": ["By symmetry, the optical modes are 9Ag + 6Bg, seen in Raman spectra alone; and 7Au + 11Bu, seen in infrared spectra alone.", "Only a few kinds of bond are examined in naming a mode's motion, so it may also stretch others.", "The lines are at their harmonic, transverse frequencies. Stability away from Γ wasn't calculated. Intensities are areas, averaged over directions and for a mole of the formula as it's written. A relative one has the largest as 100, and is null where symmetry forbids the line. Brackets give the direction of the field that is absorbed. Only the main shares of the kinetic energy are given.", "The values leave out spin–orbit coupling.", "The remaining notes are on the crystal's structure and ground state.", "The gap in r²SCAN is typically 20 to 30% too narrow, by our tests."], "values": {"infrared_active_lines": 18, "strongest_line_cm-1": 773, "its_intensity_km_per_mol": 1721, "total_intensity_km_per_mol": 6887, "highest_polar_longitudinal_frequency_cm-1": 950, "lines": [{"frequency_cm-1": 41, "symmetry": "Au (∥ b)", "relative_intensity": 5, "raman_active": false, "kinetic_energy": "Ba 62%, O 26%"}, {"frequency_cm-1": 68, "symmetry": "Bu (⊥ b)", "relative_intensity": 2, "raman_active": false, "kinetic_energy": "Ba 73%"}, {"frequency_cm-1": 110, "symmetry": "Bg", "relative_intensity": null, "raman_active": true, "kinetic_energy": "O 96%", "motion": "turns AsO₄ groups"}, {"frequency_cm-1": 113, "symmetry": "Au (∥ b)", "relative_intensity": 3, "raman_active": false, "kinetic_energy": "O 71%, Sn 21%", "motion": "turns AsO₄ groups"}, {"frequency_cm-1": 131, "symmetry": "Ag", "relative_intensity": null, "raman_active": true, "kinetic_energy": "As 54%, O 46%", "motion": "shifts AsO₄ groups"}, {"frequency_cm-1": 132, "symmetry": "Bu (⊥ b)", "relative_intensity": 8, "raman_active": false, "kinetic_energy": "Ba 59%, O 23%, As 15%"}, {"frequency_cm-1": 161, "symmetry": "Bg", "relative_intensity": null, "raman_active": true, "kinetic_energy": "O 54%, As 46%", "motion": "shifts AsO₄ groups"}, {"frequency_cm-1": 168, "symmetry": "Ag", "relative_intensity": null, "raman_active": true, "kinetic_energy": "As 54%, O 46%", "motion": "shifts AsO₄ groups"}, {"frequency_cm-1": 177, "symmetry": "Bu (⊥ b)", "relative_intensity": 4, "raman_active": false, "kinetic_energy": "O 52%, Sn 28%, Ba 15%"}, {"frequency_cm-1": 178, "symmetry": "Au (∥ b)", "relative_intensity": 6, "raman_active": false, "kinetic_energy": "O 95%", "motion": "turns AsO₄ groups"}, {"frequency_cm-1": 225, "symmetry": "Bu (⊥ b)", "relative_intensity": 14, "raman_active": false, "kinetic_energy": "Sn 59%, O 23%, As 18%"}, {"frequency_cm-1": 240, "symmetry": "Au (∥ b)", "relative_intensity": 25, "raman_active": false, "kinetic_energy": "O 59%, Sn 38%"}, {"frequency_cm-1": 256, "symmetry": "Bg", "relative_intensity": null, "raman_active": true, "kinetic_energy": "O 95%", "motion": "turns AsO₄ groups"}, {"frequency_cm-1": 303, "symmetry": "Ag", "relative_intensity": null, "raman_active": true, "kinetic_energy": "O 79%, As 21%"}, {"frequency_cm-1": 307, "symmetry": "Bu (⊥ b)", "relative_intensity": 4, "raman_active": false, "kinetic_energy": "O 58%, Sn 22%, As 19%", "motion": "bends AsO₄ groups"}, {"frequency_cm-1": 331, "symmetry": "Bu (⊥ b)", "relative_intensity": 14, "raman_active": false, "kinetic_energy": "O 74%, As 23%", "motion": "bends AsO₄ groups"}, {"frequency_cm-1": 342, "symmetry": "Au (∥ b)", "relative_intensity": 14, "raman_active": false, "kinetic_energy": "O 59%, As 36%", "motion": "bends AsO₄ groups"}, {"frequency_cm-1": 353, "symmetry": "Ag", "relative_intensity": null, "raman_active": true, "kinetic_energy": "O 87%", "motion": "bends AsO₄ groups"}, {"frequency_cm-1": 379, "symmetry": "Bg", "relative_intensity": null, "raman_active": true, "kinetic_energy": "O 77%, As 23%", "motion": "bends AsO₄ groups"}, {"frequency_cm-1": 398, "symmetry": "Ag", "relative_intensity": null, "raman_active": true, "kinetic_energy": "O 88%", "motion": "bends AsO₄ groups"}, {"frequency_cm-1": 417, "symmetry": "Bu (⊥ b)", "relative_intensity": 27, "raman_active": false, "kinetic_energy": "O 78%, Sn 16%"}, {"frequency_cm-1": 430, "symmetry": "Bg", "relative_intensity": null, "raman_active": true, "kinetic_energy": "O 94%", "motion": "bends AsO₄ groups"}, {"frequency_cm-1": 455, "symmetry": "Au (∥ b)", "relative_intensity": 0, "raman_active": false, "kinetic_energy": "O 83%", "motion": "bends AsO₄ groups"}, {"frequency_cm-1": 516, "symmetry": "Bu (⊥ b)", "relative_intensity": 33, "raman_active": false, "kinetic_energy": "O 71%, As 19%", "motion": "bends AsO₄ groups"}, {"frequency_cm-1": 537, "symmetry": "Ag", "relative_intensity": null, "raman_active": true, "kinetic_energy": "O 89%", "motion": "bends AsO₄ groups"}, {"frequency_cm-1": 755, "symmetry": "Bg", "relative_intensity": null, "raman_active": true, "kinetic_energy": "O 85%, As 15%", "motion": "stretches As–O antisymmetrically"}, {"frequency_cm-1": 773, "symmetry": "Au (∥ b)", "relative_intensity": 100, "raman_active": false, "kinetic_energy": "O 84%, As 15%", "motion": "stretches As–O antisymmetrically"}, {"frequency_cm-1": 794, "symmetry": "Ag", "relative_intensity": null, "raman_active": true, "kinetic_energy": "O 86%", "motion": "stretches As–O antisymmetrically"}, {"frequency_cm-1": 819, "symmetry": "Bu (⊥ b)", "relative_intensity": 70, "raman_active": false, "kinetic_energy": "O 87%", "motion": "stretches As–O antisymmetrically"}, {"frequency_cm-1": 871, "symmetry": "Bu (⊥ b)", "relative_intensity": 27, "raman_active": false, "kinetic_energy": "O 86%", "motion": "stretches As–O"}, {"frequency_cm-1": 880, "symmetry": "Ag", "relative_intensity": null, "raman_active": true, "kinetic_energy": "O 97%", "motion": "stretches As–O"}, {"frequency_cm-1": 895, "symmetry": "Bu (⊥ b)", "relative_intensity": 44, "raman_active": false, "kinetic_energy": "O 92%", "motion": "stretches As–O"}, {"frequency_cm-1": 926, "symmetry": "Ag", "relative_intensity": null, "raman_active": true, "kinetic_energy": "O 81%, As 19%", "motion": "stretches As–O antisymmetrically"}]}, "structure": {"cell": {"a": 8.316, "b": 5.51, "c": 7.994, "beta": 94.67}, "sites": [["Ba", "2a", 0, 0, 0], ["Sn", "2c", 0, 0, 0.5], ["As", "4i", 0.3735, 0, 0.7067], ["O", "4i", 0.2425, 0, 0.5352], ["O", "4i", 0.3092, 0, 0.8977], ["O", "8j", 0.0078, 0.249, 0.3077]], "relaxed_in": "r²SCAN", "starting_structure": "a calculated one, made by putting other elements into a structure from the Materials Project or the Crystallography Open Database and relaxing it with the learned potential PET-OMat"}, "ground_state": {"method": "r²SCAN", "program": "dft", "energy_above_hull_meV_per_atom": 0, "magnetic_order": "none"}, "notes_on_the_results": {"notes": ["The Born charges, as means over directions and each element's atoms, are 2.76 for Ba, 4.30 for Sn, 3.51 for As and −1.76 for O. A line's dipole needn't follow from the mean Born charges, since their principal values run from −2.95 to −1.07 for O."]}, "run_times": {"this_property": ["r²SCAN DFPT Γ-point phonons, permittivity and Born charges with their ground state (12 atoms, 48 k-points, further k-points of its own for the field's response): 28 s on 16 vCPUs (AMD EPYC)."]}}